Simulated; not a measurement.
{"material": "amorphous Ga₁O₁.₂₉N₀.₁₄ on 4H-SiC", "family": "amorphous insulators on GaN and silicon carbide", "design": {"channel": "4H-SiC", "host": "Ga", "guest": null, "share": 0.3, "nitrogen": 0.1}, "what": "one periodic stack of amorphous Ga₁O₁.₂₉N₀.₁₄ and 4H-SiC(0001), with two interfaces", "formula": "Ga48C120H24N8O72Si120", "method": "Quenched from the melt with the learned potential PET-MAD, and partly relaxed in r²SCAN with the channel's inner planes held. The barriers use this stack's line-up, HSE06 edges for the channel, and dielectric-dependent PBE0 edges for the vibrating glass. The channel is two mirrored halves, whose backs are capped with hydrogen and face each other across a gap.", "check_against_measurements": {"summary": "Barriers for holes were compared with 18 photoemission values from three groups, mostly of simple oxides on GaN. A change of insulator within one group's values was 0.63 eV off, against 1.03 eV for predicting no change, but among the metal oxides alone it was hardly better than predicting no change. Barriers for electrons failed the same check (1.6 eV off, no better than no change), and oxynitrides, the interface's own dipole and the other properties are unchecked.", "properties": {"barrier for holes": {"bar": "missed, with an error in a change of 0.63 eV, where 0.5 was allowed and predicting no change gives 1.03", "least_change_taken_as_resolved": "0.65 eV"}}, "failed": {"barrier for electrons": "an error in a change of 1.63 eV, against a bar of 0.50 and 1.60 for predicting no change"}}, "known_limit": "Against 12 measured cases on GaN and SiC, ten of this method's conduction edges were within about 0.8 eV, as often high as low. MgO's was about 3 eV too low, and that of an oxide of Al and Ti 1.5 eV too high. So a change in the barrier for electrons between insulators was no better than predicting none.", "caveats": ["By our own rule, a cell is partly crystallised if its cations' strongest Bragg peak is over half a perfect crystal's. Glassy ones have 0.15 to 0.4 of it, and some lie between.", "The hybrid's gaps of these glasses can miss those of real films by about 2 eV either way. Silica's is 9.9 eV against a measured 8.9 (Afanas'ev and Stesmans, 2000), and MgO's barriers on GaN are 2.3 eV for holes and 0.1 for electrons, against a measured 1.2 and 2.8 (Supardan and colleagues, 2019)."], "quench_ps": 13.8, "partly_crystallised": false, "strongest_bragg_peak_of_the_cations": 0.163, "barriers_ev": {"electrons": -1.235, "holes": 2.383}, "r2scan_gap_at_one_k_point_ev": 1.389, "largest_force_left_ev_angstrom": 0.082, "structure_from_learned_potential": {"lattice_angstrom": [[9.228, 5.328, 0.0], [-9.228, 5.328, 0.0], [0.0, 0.0, 45.288]], "sites_fractional": [["Si", 0.0, 0.4988, 0.6044], ["Si", 0.1673, 0.8324, 0.605], ["Si", 0.9972, 0.0013, 0.6063], ["Si", 0.1649, 0.3307, 0.6053], ["Si", 0.3308, 0.6698, 0.6038], ["Si", 0.3257, 0.1627, 0.605], ["Si", 0.4965, 0.5021, 0.605], ["Si", 0.6639, 0.8384, 0.6072], ["Si", 0.5, 0.0046, 0.605], ["Si", 0.6636, 0.3389, 0.6059], ["Si", 0.8326, 0.6724, 0.6056], ["Si", 0.8346, 0.1699, 0.6045], ["C", 0.1642, 0.6663, 0.5904], ["C", 0.3328, 0.0, 0.5909], ["C", 0.1618, 0.1646, 0.5908], ["C", 0.3309, 0.5012, 0.5916], ["C", 0.4998, 0.8371, 0.5915], ["C", 0.4948, 0.3339, 0.5918], ["C", 0.6646, 0.6704, 0.592], ["C", 0.8309, 0.0, 0.5918], ["C", 0.6667, 0.1716, 0.5919], ["C", 0.8331, 0.5042, 0.592], ["C", 0.0001, 0.836, 0.5924], ["C", 0.0001, 0.3335, 0.5906], ["Si", 0.1662, 0.6666, 0.5492], ["Si", 0.3334, 0.9999, 0.5495], ["Si", 0.1654, 0.1659, 0.5495], ["Si", 0.3329, 0.4999, 0.5496], ["Si", 0.5005, 0.8342, 0.5497], ["Si", 0.499, 0.3334, 0.5499], ["Si", 0.6663, 0.6677, 0.55], ["Si", 0.8328, 0.9996, 0.5499], ["Si", 0.6666, 0.1677, 0.5498], ["Si", 0.8332, 0.5009, 0.5499], ["Si", 1.0, 0.8339, 0.55], ["Si", 0.0, 0.3331, 0.5493], ["C", 0.1667, 0.5, 0.5357], ["C", 0.3333, 0.8333, 0.5357], ["C", 0.1667, 1.0, 0.5357], ["C", 0.3333, 0.3333, 0.5357], ["C", 0.5, 0.6667, 0.5357], ["C", 0.5, 0.1667, 0.5357], ["C", 0.6667, 0.5, 0.5357], ["C", 0.8333, 0.8333, 0.5357], ["C", 0.6667, 1.0, 0.5357], ["C", 0.8333, 0.3333, 0.5357], ["C", 0.0, 0.6667, 0.5357], ["C", 0.0, 0.1667, 0.5357], ["Si", 0.1667, 0.5, 0.4939], ["Si", 0.3333, 0.8333, 0.4939], ["Si", 0.1667, 1.0, 0.4939], ["Si", 0.3333, 0.3333, 0.4939], ["Si", 0.5, 0.6667, 0.4939], ["Si", 0.5, 0.1667, 0.4939], ["Si", 0.6667, 0.5, 0.4939], ["Si", 0.8333, 0.8333, 0.4939], ["Si", 0.6667, 1.0, 0.4939], ["Si", 0.8333, 0.3333, 0.4939], ["Si", 0.0, 0.6667, 0.4939], ["Si", 0.0, 0.1667, 0.4939], ["C", 0.1667, 0.6667, 0.48], ["C", 0.3333, 0.0, 0.48], ["C", 0.1667, 0.1667, 0.48], ["C", 0.3333, 0.5, 0.48], ["C", 0.5, 0.8333, 0.48], ["C", 0.5, 0.3333, 0.48], ["C", 0.6667, 0.6667, 0.48], ["C", 0.8333, 0.0, 0.48], ["C", 0.6667, 0.1667, 0.48], ["C", 0.8333, 0.5, 0.48], ["C", 0.0, 0.8333, 0.48], ["C", 0.0, 0.3333, 0.48], ["Si", 0.1667, 0.6667, 0.4383], ["Si", 0.3333, 0.0, 0.4383], ["Si", 0.1667, 0.1667, 0.4383], ["Si", 0.3333, 0.5, 0.4383], ["Si", 0.5, 0.8333, 0.4383], ["Si", 0.5, 0.3333, 0.4383], ["Si", 0.6667, 0.6667, 0.4383], ["Si", 0.8333, 0.0, 0.4383], ["Si", 0.6667, 0.1667, 0.4383], ["Si", 0.8333, 0.5, 0.4383], ["Si", 0.0, 0.8333, 0.4383], ["Si", 0.0, 0.3333, 0.4383], ["C", 1.0, 0.5, 0.4245], ["C", 0.1667, 0.8333, 0.4245], ["C", 0.0, 0.0, 0.4245], ["C", 0.1667, 0.3333, 0.4245], ["C", 0.3333, 0.6667, 0.4245], ["C", 0.3333, 0.1667, 0.4245], ["C", 0.5, 0.5, 0.4245], ["C", 0.6667, 0.8333, 0.4245], ["C", 0.5, 1.0, 0.4245], ["C", 0.6667, 0.3333, 0.4245], ["C", 0.8333, 0.6667, 0.4245], ["C", 0.8333, 0.1667, 0.4245], ["Si", 1.0, 0.5, 0.3827], ["Si", 0.1667, 0.8333, 0.3827], ["Si", 0.0, 0.0, 0.3827], ["Si", 0.1667, 0.3333, 0.3827], ["Si", 0.3333, 0.6667, 0.3827], ["Si", 0.3333, 0.1667, 0.3827], ["Si", 0.5, 0.5, 0.3827], ["Si", 0.6667, 0.8333, 0.3827], ["Si", 0.5, 1.0, 0.3827], ["Si", 0.6667, 0.3333, 0.3827], ["Si", 0.8333, 0.6667, 0.3827], ["Si", 0.8333, 0.1667, 0.3827], ["C", 0.1667, 0.6667, 0.3688], ["C", 0.3333, 0.0, 0.3688], ["C", 0.1667, 0.1667, 0.3688], ["C", 0.3333, 0.5, 0.3688], ["C", 0.5, 0.8333, 0.3688], ["C", 0.5, 0.3333, 0.3688], ["C", 0.6667, 0.6667, 0.3688], ["C", 0.8333, 0.0, 0.3688], ["C", 0.6667, 0.1667, 0.3688], ["C", 0.8333, 0.5, 0.3688], ["C", 0.0, 0.8333, 0.3688], ["C", 0.0, 0.3333, 0.3688], ["H", 0.1667, 0.6667, 0.3452], ["H", 0.3333, 0.0, 0.3452], ["H", 0.1667, 0.1667, 0.3452], ["H", 0.3333, 0.5, 0.3452], ["H", 0.5, 0.8333, 0.3452], ["H", 0.5, 0.3333, 0.3452], ["H", 0.6667, 0.6667, 0.3452], ["H", 0.8333, 0.0, 0.3452], ["H", 0.6667, 0.1667, 0.3452], ["H", 0.8333, 0.5, 0.3452], ["H", 0.0, 0.8333, 0.3452], ["H", 0.0, 0.3333, 0.3452], ["Si", 0.0014, 0.5015, 0.9998], ["Si", 0.1622, 0.832, 0.9993], ["Si", 0.9968, 0.9977, 0.9993], ["Si", 0.1652, 0.3346, 0.9996], ["Si", 0.3347, 0.669, 0.0016], ["Si", 0.3323, 0.1677, 0.9987], ["Si", 0.499, 0.4995, 0.9997], ["Si", 0.6694, 0.834, 0.0003], ["Si", 0.5, 0.0017, 0.001], ["Si", 0.6647, 0.3311, 0.998], ["Si", 0.8315, 0.6658, 0.0], ["Si", 0.8353, 0.1705, 0.9978], ["C", 0.1676, 0.669, 0.0137], ["C", 0.3312, 0.999, 0.0135], ["C", 0.1647, 0.1663, 0.0129], ["C", 0.3327, 0.501, 0.0143], ["C", 0.5021, 0.8354, 0.014], ["C", 0.4997, 0.333, 0.0132], ["C", 0.666, 0.6667, 0.0139], ["C", 0.8335, 0.0024, 0.013], ["C", 0.6675, 0.1673, 0.0133], ["C", 0.8316, 0.4983, 0.0129], ["C", 0.998, 0.8326, 0.0143], ["C", 0.9992, 0.3341, 0.0136], ["Si", 0.1666, 0.6672, 0.0555], ["Si", 0.3327, 0.9999, 0.0553], ["Si", 0.1664, 0.1665, 0.0549], ["Si", 0.333, 0.4998, 0.0557], ["Si", 0.5006, 0.8338, 0.0558], ["Si", 0.5, 0.3331, 0.055], ["Si", 0.6667, 0.6666, 0.0555], ["Si", 0.8337, 0.0008, 0.0551], ["Si", 0.6672, 0.1672, 0.0551], ["Si", 0.8325, 0.4992, 0.055], ["Si", 0.9998, 0.8334, 0.0555], ["Si", 0.9995, 0.3331, 0.0552], ["C", 0.1667, 0.5, 0.0694], ["C", 0.3333, 0.8333, 0.0694], ["C", 0.1667, 1.0, 0.0694], ["C", 0.3333, 0.3333, 0.0694], ["C", 0.5, 0.6667, 0.0694], ["C", 0.5, 0.1667, 0.0694], ["C", 0.6667, 0.5, 0.0694], ["C", 0.8333, 0.8333, 0.0694], ["C", 0.6667, 1.0, 0.0694], ["C", 0.8333, 0.3333, 0.0694], ["C", 0.0, 0.6667, 0.0694], ["C", 0.0, 0.1667, 0.0694], ["Si", 0.1667, 0.5, 0.1112], ["Si", 0.3333, 0.8333, 0.1112], ["Si", 0.1667, 1.0, 0.1112], ["Si", 0.3333, 0.3333, 0.1112], ["Si", 0.5, 0.6667, 0.1112], ["Si", 0.5, 0.1667, 0.1112], ["Si", 0.6667, 0.5, 0.1112], ["Si", 0.8333, 0.8333, 0.1112], ["Si", 0.6667, 1.0, 0.1112], ["Si", 0.8333, 0.3333, 0.1112], ["Si", 0.0, 0.6667, 0.1112], ["Si", 0.0, 0.1667, 0.1112], ["C", 0.1667, 0.6667, 0.1251], ["C", 0.3333, 0.0, 0.1251], ["C", 0.1667, 0.1667, 0.1251], ["C", 0.3333, 0.5, 0.1251], ["C", 0.5, 0.8333, 0.1251], ["C", 0.5, 0.3333, 0.1251], ["C", 0.6667, 0.6667, 0.1251], ["C", 0.8333, 0.0, 0.1251], ["C", 0.6667, 0.1667, 0.1251], ["C", 0.8333, 0.5, 0.1251], ["C", 0.0, 0.8333, 0.1251], ["C", 0.0, 0.3333, 0.1251], ["Si", 0.1667, 0.6667, 0.1668], ["Si", 0.3333, 0.0, 0.1668], ["Si", 0.1667, 0.1667, 0.1668], ["Si", 0.3333, 0.5, 0.1668], ["Si", 0.5, 0.8333, 0.1668], ["Si", 0.5, 0.3333, 0.1668], ["Si", 0.6667, 0.6667, 0.1668], ["Si", 0.8333, 0.0, 0.1668], ["Si", 0.6667, 0.1667, 0.1668], ["Si", 0.8333, 0.5, 0.1668], ["Si", 0.0, 0.8333, 0.1668], ["Si", 0.0, 0.3333, 0.1668], ["C", 1.0, 0.5, 0.1806], ["C", 0.1667, 0.8333, 0.1806], ["C", 0.0, 0.0, 0.1806], ["C", 0.1667, 0.3333, 0.1806], ["C", 0.3333, 0.6667, 0.1806], ["C", 0.3333, 0.1667, 0.1806], ["C", 0.5, 0.5, 0.1806], ["C", 0.6667, 0.8333, 0.1806], ["C", 0.5, 1.0, 0.1806], ["C", 0.6667, 0.3333, 0.1806], ["C", 0.8333, 0.6667, 0.1806], ["C", 0.8333, 0.1667, 0.1806], ["Si", 1.0, 0.5, 0.2224], ["Si", 0.1667, 0.8333, 0.2224], ["Si", 0.0, 0.0, 0.2224], ["Si", 0.1667, 0.3333, 0.2224], ["Si", 0.3333, 0.6667, 0.2224], ["Si", 0.3333, 0.1667, 0.2224], ["Si", 0.5, 0.5, 0.2224], ["Si", 0.6667, 0.8333, 0.2224], ["Si", 0.5, 1.0, 0.2224], ["Si", 0.6667, 0.3333, 0.2224], ["Si", 0.8333, 0.6667, 0.2224], ["Si", 0.8333, 0.1667, 0.2224], ["C", 0.1667, 0.6667, 0.2363], ["C", 0.3333, 0.0, 0.2363], ["C", 0.1667, 0.1667, 0.2363], ["C", 0.3333, 0.5, 0.2363], ["C", 0.5, 0.8333, 0.2363], ["C", 0.5, 0.3333, 0.2363], ["C", 0.6667, 0.6667, 0.2363], ["C", 0.8333, 0.0, 0.2363], ["C", 0.6667, 0.1667, 0.2363], ["C", 0.8333, 0.5, 0.2363], ["C", 0.0, 0.8333, 0.2363], ["C", 0.0, 0.3333, 0.2363], ["H", 0.1667, 0.6667, 0.2599], ["H", 0.3333, 0.0, 0.2599], ["H", 0.1667, 0.1667, 0.2599], ["H", 0.3333, 0.5, 0.2599], ["H", 0.5, 0.8333, 0.2599], ["H", 0.5, 0.3333, 0.2599], ["H", 0.6667, 0.6667, 0.2599], ["H", 0.8333, 0.0, 0.2599], ["H", 0.6667, 0.1667, 0.2599], ["H", 0.8333, 0.5, 0.2599], ["H", 0.0, 0.8333, 0.2599], ["H", 0.0, 0.3333, 0.2599], ["N", 0.3257, 0.3404, 0.8705], ["Ga", 0.8239, 0.8428, 0.669], ["N", 0.6429, 0.269, 0.7901], ["O", 0.5499, 0.6659, 0.8609], ["N", 0.2636, 0.7507, 0.7537], ["N", 0.3303, 0.156, 0.961], ["O", 0.1737, 0.7374, 0.909], ["Ga", 0.31, 0.7166, 0.8875], ["Ga", 0.0046, 0.6313, 0.9367], ["O", 0.0285, 0.2512, 0.9045], ["Ga", 0.337, 0.1845, 0.7184], ["O", 0.4896, 0.5011, 0.964], ["Ga", 0.0796, 0.8235, 0.89], ["O", 0.5632, 0.9437, 0.703], ["Ga", 0.4138, 0.2154, 0.8789], ["O", 0.915, 0.5327, 0.7479], ["Ga", 0.8894, 0.2773, 0.9279], ["O", 0.6879, 0.9741, 0.861], ["Ga", 0.6609, 0.3549, 0.8283], ["Ga", 0.0993, 0.1693, 0.6675], ["Ga", 0.5653, 0.0487, 0.8792], ["O", 0.0849, 0.7736, 0.8504], ["Ga", 0.2411, 0.5295, 0.8208], ["Ga", 0.1886, 0.3963, 0.8843], ["N", 0.6586, 0.8481, 0.6467], ["Ga", 0.4336, 0.1533, 0.7802], ["Ga", 0.2023, 0.6758, 0.6694], ["O", 0.5808, 0.3119, 0.7359], ["O", 0.3016, 0.2077, 0.7937], ["O", 0.5613, 0.2004, 0.8541], ["O", 0.5022, 0.8506, 0.9071], ["O", 0.6551, 0.3124, 0.9619], ["Ga", 0.997, 0.2568, 0.7314], ["Ga", 0.6692, 0.0326, 0.6648], ["O", 0.0471, 0.1278, 0.7493], ["O", 0.8291, 0.9223, 0.9077], ["Ga", 0.7138, 0.9837, 0.7289], ["O", 0.3907, 0.8837, 0.8618], ["Ga", 0.9266, 0.6167, 0.7092], ["O", 0.1447, 0.827, 0.9627], ["O", 0.2991, 0.1372, 0.6402], ["O", 0.8222, 0.6838, 0.6426], ["O", 0.3265, 0.5429, 0.9093], ["O", 0.8443, 0.1406, 0.8054], ["O", 0.503, 0.0149, 0.642], ["O", 0.6171, 0.6671, 0.9142], ["O", 0.3276, 0.9601, 0.8005], ["O", 0.9919, 0.9839, 0.963], ["Ga", 0.208, 0.2859, 0.7704], ["Ga", 0.494, 0.1643, 0.944], ["Ga", 0.0306, 0.5745, 0.8445], ["O", 0.2805, 0.8572, 0.6896], ["Ga", 0.5136, 0.8433, 0.9473], ["O", 0.3293, 0.6016, 0.6899], ["Ga", 0.333, 0.5007, 0.9484], ["O", 0.5036, 0.5169, 0.6421], ["Ga", 0.3323, 0.008, 0.6619], ["O", 0.0406, 0.2826, 0.6912], ["O", 0.7549, 0.2208, 0.6857], ["O", 0.8399, 0.1725, 0.6406], ["O", 0.042, 0.553, 0.693], ["O", 0.766, 0.8202, 0.8129], ["O", 0.1818, 0.8275, 0.6408], ["O", 0.9192, 0.4553, 0.9125], ["O", 0.6321, 0.657, 0.6899], ["Ga", 0.6502, 0.8234, 0.8878], ["O", 0.8416, 0.176, 0.962], ["O", 0.7122, 0.605, 0.762], ["Ga", 0.3051, 0.5044, 0.7244], ["O", 0.3523, 0.678, 0.9643], ["O", 0.1844, 0.3421, 0.8106], ["O", 0.1658, 0.3191, 0.6408], ["O", 0.5883, 0.3971, 0.893], ["Ga", 0.8298, 0.0164, 0.8329], ["O", 0.7464, 0.4835, 0.6934], ["Ga", 0.5033, 0.5138, 0.8881], ["O", 0.501, 0.9968, 0.9637], ["Ga", 0.7176, 0.4313, 0.7619], ["O", 0.0991, 0.5732, 0.805], ["N", 0.1446, 0.4231, 0.7509], ["O", 0.0208, 0.86, 0.7631], ["Ga", 0.9387, 0.3529, 0.6692], ["N", 0.3421, 0.0457, 0.7444], ["O", 0.9281, 0.789, 0.702], ["Ga", 0.1604, 0.004, 0.9465], ["O", 0.0152, 0.4963, 0.6402], ["O", 0.8294, 0.664, 0.9641], ["O", 0.7736, 0.858, 0.7457], ["O", 0.472, 0.6523, 0.7437], ["O", 0.8052, 0.1756, 0.7427], ["O", 0.0116, 0.0874, 0.8512], ["Ga", 0.9981, 0.07, 0.8927], ["O", 0.8351, 0.4508, 0.851], ["Ga", 0.4336, 0.7616, 0.7716], ["Ga", 0.8396, 0.7939, 0.7782], ["Ga", 0.2256, 0.2193, 0.8343], ["O", 0.1262, 0.0051, 0.9056], ["O", 0.4278, 0.6561, 0.8052], ["O", 0.0127, 0.5105, 0.9643], ["Ga", 0.7529, 0.3803, 0.8899], ["O", 0.2671, 0.0824, 0.8519], ["O", 0.9863, 0.9981, 0.6435], ["O", 0.1563, 0.0858, 0.697], ["Ga", 0.6429, 0.6678, 0.7306], ["O", 0.1712, 0.3502, 0.9637], ["O", 0.6026, 0.4846, 0.819], ["Ga", 0.6668, 0.5184, 0.6608], ["O", 0.8501, 0.9897, 0.6973], ["N", 0.187, 0.5484, 0.8604], ["O", 0.3351, 0.6782, 0.64], ["Ga", 0.7928, 0.7641, 0.9348], ["O", 0.7227, 0.1964, 0.9019], ["O", 0.4384, 0.0955, 0.906], ["O", 0.5779, 0.9522, 0.764], ["O", 0.6678, 0.8333, 0.9635], ["O", 0.3346, 0.3457, 0.7338], ["O", 0.6613, 0.3596, 0.6414], ["Ga", 0.204, 0.885, 0.7677], ["Ga", 0.4877, 0.6709, 0.6642], ["Ga", 0.7144, 0.1381, 0.7808], ["O", 0.4481, 0.1692, 0.688], ["Ga", 0.9927, 0.9654, 0.7239], ["O", 0.9167, 0.7126, 0.9121], ["Ga", 0.5897, 0.6454, 0.8226], ["Ga", 0.6377, 0.2824, 0.7], ["Ga", 0.2765, 0.9262, 0.8389], ["Ga", 0.0955, 0.5626, 0.7626], ["Ga", 0.3901, 0.9132, 0.7234]]}, "structure_after_r2scan": {"lattice_angstrom": [[9.228, 5.328, 0.0], [-9.228, 5.328, 0.0], [0.0, 0.0, 45.288]], "sites_fractional": [["Si", 0.001, 0.4967, 0.6049], ["Si", 0.1678, 0.8311, 0.6053], ["Si", 0.9976, 0.9994, 0.6057], ["Si", 0.1662, 0.3303, 0.6049], ["Si", 0.3316, 0.6681, 0.6041], ["Si", 0.3256, 0.1619, 0.6054], ["Si", 0.498, 0.5007, 0.6051], ["Si", 0.6647, 0.8365, 0.6068], ["Si", 0.5006, 0.0031, 0.605], ["Si", 0.6645, 0.3369, 0.6062], ["Si", 0.834, 0.6708, 0.6053], ["Si", 0.8355, 0.1681, 0.604], ["C", 0.1646, 0.6649, 0.5909], ["C", 0.3333, 0.9999, 0.5913], ["C", 0.163, 0.1639, 0.5907], ["C", 0.3324, 0.5006, 0.5916], ["C", 0.4998, 0.8355, 0.5916], ["C", 0.4952, 0.3319, 0.5922], ["C", 0.6657, 0.6688, 0.592], ["C", 0.8315, 0.9986, 0.5916], ["C", 0.6674, 0.17, 0.5919], ["C", 0.8341, 0.5024, 0.5923], ["C", 0.001, 0.8345, 0.5922], ["C", 0.0008, 0.3324, 0.5905], ["Si", 0.1661, 0.6662, 0.5494], ["Si", 0.3335, 1.0, 0.5496], ["Si", 0.1656, 0.1658, 0.5494], ["Si", 0.3331, 0.4998, 0.5496], ["Si", 0.5005, 0.8339, 0.5497], ["Si", 0.4988, 0.3328, 0.55], ["Si", 0.6664, 0.6674, 0.5499], ["Si", 0.8328, 0.9992, 0.5497], ["Si", 0.6666, 0.1675, 0.5498], ["Si", 0.8335, 0.5005, 0.55], ["Si", 0.0002, 0.8336, 0.5499], ["Si", 0.0002, 0.333, 0.5493], ["C", 0.1667, 0.5, 0.5357], ["C", 0.3333, 0.8333, 0.5357], ["C", 0.1667, 1.0, 0.5357], ["C", 0.3333, 0.3333, 0.5357], ["C", 0.5, 0.6667, 0.5357], ["C", 0.5, 0.1667, 0.5357], ["C", 0.6667, 0.5, 0.5357], ["C", 0.8333, 0.8333, 0.5357], ["C", 0.6667, 1.0, 0.5357], ["C", 0.8333, 0.3333, 0.5357], ["C", 0.0, 0.6667, 0.5357], ["C", 0.0, 0.1667, 0.5357], ["Si", 0.1667, 0.5, 0.4939], ["Si", 0.3333, 0.8333, 0.4939], ["Si", 0.1667, 1.0, 0.4939], ["Si", 0.3333, 0.3333, 0.4939], ["Si", 0.5, 0.6667, 0.4939], ["Si", 0.5, 0.1667, 0.4939], ["Si", 0.6667, 0.5, 0.4939], ["Si", 0.8333, 0.8333, 0.4939], ["Si", 0.6667, 1.0, 0.4939], ["Si", 0.8333, 0.3333, 0.4939], ["Si", 0.0, 0.6667, 0.4939], ["Si", 0.0, 0.1667, 0.4939], ["C", 0.1667, 0.6667, 0.48], ["C", 0.3333, 0.0, 0.48], ["C", 0.1667, 0.1667, 0.48], ["C", 0.3333, 0.5, 0.48], ["C", 0.5, 0.8333, 0.48], ["C", 0.5, 0.3333, 0.48], ["C", 0.6667, 0.6667, 0.48], ["C", 0.8333, 0.0, 0.48], ["C", 0.6667, 0.1667, 0.48], ["C", 0.8333, 0.5, 0.48], ["C", 0.0, 0.8333, 0.48], ["C", 0.0, 0.3333, 0.48], ["Si", 0.1667, 0.6667, 0.4383], ["Si", 0.3333, 0.0, 0.4383], ["Si", 0.1667, 0.1667, 0.4383], ["Si", 0.3333, 0.5, 0.4383], ["Si", 0.5, 0.8333, 0.4383], ["Si", 0.5, 0.3333, 0.4383], ["Si", 0.6667, 0.6667, 0.4383], ["Si", 0.8333, 0.0, 0.4383], ["Si", 0.6667, 0.1667, 0.4383], ["Si", 0.8333, 0.5, 0.4383], ["Si", 0.0, 0.8333, 0.4383], ["Si", 0.0, 0.3333, 0.4383], ["C", 1.0, 0.5, 0.4245], ["C", 0.1667, 0.8333, 0.4245], ["C", 0.0, 0.0, 0.4245], ["C", 0.1667, 0.3333, 0.4245], ["C", 0.3333, 0.6667, 0.4245], ["C", 0.3333, 0.1667, 0.4245], ["C", 0.5, 0.5, 0.4245], ["C", 0.6667, 0.8333, 0.4245], ["C", 0.5, 1.0, 0.4245], ["C", 0.6667, 0.3333, 0.4245], ["C", 0.8333, 0.6667, 0.4245], ["C", 0.8333, 0.1667, 0.4245], ["Si", 1.0, 0.5, 0.3827], ["Si", 0.1667, 0.8333, 0.3827], ["Si", 0.0, 0.0, 0.3827], ["Si", 0.1667, 0.3333, 0.3827], ["Si", 0.3333, 0.6667, 0.3827], ["Si", 0.3333, 0.1667, 0.3827], ["Si", 0.5, 0.5, 0.3827], ["Si", 0.6667, 0.8333, 0.3827], ["Si", 0.5, 1.0, 0.3827], ["Si", 0.6667, 0.3333, 0.3827], ["Si", 0.8333, 0.6667, 0.3827], ["Si", 0.8333, 0.1667, 0.3827], ["C", 0.1667, 0.6667, 0.3688], ["C", 0.3333, 0.0, 0.3688], ["C", 0.1667, 0.1667, 0.3688], ["C", 0.3333, 0.5, 0.3688], ["C", 0.5, 0.8333, 0.3688], ["C", 0.5, 0.3333, 0.3688], ["C", 0.6667, 0.6667, 0.3688], ["C", 0.8333, 0.0, 0.3688], ["C", 0.6667, 0.1667, 0.3688], ["C", 0.8333, 0.5, 0.3688], ["C", 0.0, 0.8333, 0.3688], ["C", 0.0, 0.3333, 0.3688], ["H", 0.1667, 0.6667, 0.3452], ["H", 0.3333, 0.0, 0.3452], ["H", 0.1667, 0.1667, 0.3452], ["H", 0.3333, 0.5, 0.3452], ["H", 0.5, 0.8333, 0.3452], ["H", 0.5, 0.3333, 0.3452], ["H", 0.6667, 0.6667, 0.3452], ["H", 0.8333, 0.0, 0.3452], ["H", 0.6667, 0.1667, 0.3452], ["H", 0.8333, 0.5, 0.3452], ["H", 0.0, 0.8333, 0.3452], ["H", 0.0, 0.3333, 0.3452], ["Si", 0.0021, 0.4998, 0.0004], ["Si", 0.1635, 0.8299, 0.9997], ["Si", 0.9984, 0.9966, 0.9993], ["Si", 0.1657, 0.3335, 0.9996], ["Si", 0.3355, 0.6679, 0.0017], ["Si", 0.334, 0.1667, 0.9987], ["Si", 0.5003, 0.4984, 0.9999], ["Si", 0.671, 0.8324, 0.0004], ["Si", 0.5013, 0.0001, 0.0013], ["Si", 0.6664, 0.3304, 0.9982], ["Si", 0.8329, 0.6644, 0.0003], ["Si", 0.8366, 0.1688, 0.9981], ["C", 0.1686, 0.6675, 0.0139], ["C", 0.3325, 0.998, 0.0134], ["C", 0.1661, 0.1656, 0.0127], ["C", 0.3335, 0.4999, 0.0142], ["C", 0.5032, 0.834, 0.0139], ["C", 0.5011, 0.3322, 0.0132], ["C", 0.6671, 0.6654, 0.0139], ["C", 0.8348, 0.001, 0.013], ["C", 0.6687, 0.1661, 0.0133], ["C", 0.8329, 0.4974, 0.0131], ["C", 0.9994, 0.8316, 0.0142], ["C", 0.0001, 0.3326, 0.0137], ["Si", 0.1669, 0.667, 0.0557], ["Si", 0.3328, 0.9996, 0.0553], ["Si", 0.1665, 0.1664, 0.0549], ["Si", 0.333, 0.4996, 0.0557], ["Si", 0.5008, 0.8336, 0.0559], ["Si", 0.5002, 0.3329, 0.055], ["Si", 0.6668, 0.6663, 0.0555], ["Si", 0.8339, 0.0005, 0.0551], ["Si", 0.6675, 0.167, 0.0552], ["Si", 0.8326, 0.4989, 0.0551], ["Si", 0.9999, 0.8331, 0.0555], ["Si", 0.9996, 0.3327, 0.0553], ["C", 0.1667, 0.5, 0.0694], ["C", 0.3333, 0.8333, 0.0694], ["C", 0.1667, 1.0, 0.0694], ["C", 0.3333, 0.3333, 0.0694], ["C", 0.5, 0.6667, 0.0694], ["C", 0.5, 0.1667, 0.0694], ["C", 0.6667, 0.5, 0.0694], ["C", 0.8333, 0.8333, 0.0694], ["C", 0.6667, 1.0, 0.0694], ["C", 0.8333, 0.3333, 0.0694], ["C", 0.0, 0.6667, 0.0694], ["C", 0.0, 0.1667, 0.0694], ["Si", 0.1667, 0.5, 0.1112], ["Si", 0.3333, 0.8333, 0.1112], ["Si", 0.1667, 1.0, 0.1112], ["Si", 0.3333, 0.3333, 0.1112], ["Si", 0.5, 0.6667, 0.1112], ["Si", 0.5, 0.1667, 0.1112], ["Si", 0.6667, 0.5, 0.1112], ["Si", 0.8333, 0.8333, 0.1112], ["Si", 0.6667, 1.0, 0.1112], ["Si", 0.8333, 0.3333, 0.1112], ["Si", 0.0, 0.6667, 0.1112], ["Si", 0.0, 0.1667, 0.1112], ["C", 0.1667, 0.6667, 0.1251], ["C", 0.3333, 0.0, 0.1251], ["C", 0.1667, 0.1667, 0.1251], ["C", 0.3333, 0.5, 0.1251], ["C", 0.5, 0.8333, 0.1251], ["C", 0.5, 0.3333, 0.1251], ["C", 0.6667, 0.6667, 0.1251], ["C", 0.8333, 0.0, 0.1251], ["C", 0.6667, 0.1667, 0.1251], ["C", 0.8333, 0.5, 0.1251], ["C", 0.0, 0.8333, 0.1251], ["C", 0.0, 0.3333, 0.1251], ["Si", 0.1667, 0.6667, 0.1668], ["Si", 0.3333, 0.0, 0.1668], ["Si", 0.1667, 0.1667, 0.1668], ["Si", 0.3333, 0.5, 0.1668], ["Si", 0.5, 0.8333, 0.1668], ["Si", 0.5, 0.3333, 0.1668], ["Si", 0.6667, 0.6667, 0.1668], ["Si", 0.8333, 0.0, 0.1668], ["Si", 0.6667, 0.1667, 0.1668], ["Si", 0.8333, 0.5, 0.1668], ["Si", 0.0, 0.8333, 0.1668], ["Si", 0.0, 0.3333, 0.1668], ["C", 1.0, 0.5, 0.1806], ["C", 0.1667, 0.8333, 0.1806], ["C", 0.0, 0.0, 0.1806], ["C", 0.1667, 0.3333, 0.1806], ["C", 0.3333, 0.6667, 0.1806], ["C", 0.3333, 0.1667, 0.1806], ["C", 0.5, 0.5, 0.1806], ["C", 0.6667, 0.8333, 0.1806], ["C", 0.5, 1.0, 0.1806], ["C", 0.6667, 0.3333, 0.1806], ["C", 0.8333, 0.6667, 0.1806], ["C", 0.8333, 0.1667, 0.1806], ["Si", 1.0, 0.5, 0.2224], ["Si", 0.1667, 0.8333, 0.2224], ["Si", 0.0, 0.0, 0.2224], ["Si", 0.1667, 0.3333, 0.2224], ["Si", 0.3333, 0.6667, 0.2224], ["Si", 0.3333, 0.1667, 0.2224], ["Si", 0.5, 0.5, 0.2224], ["Si", 0.6667, 0.8333, 0.2224], ["Si", 0.5, 1.0, 0.2224], ["Si", 0.6667, 0.3333, 0.2224], ["Si", 0.8333, 0.6667, 0.2224], ["Si", 0.8333, 0.1667, 0.2224], ["C", 0.1667, 0.6667, 0.2363], ["C", 0.3333, 0.0, 0.2363], ["C", 0.1667, 0.1667, 0.2363], ["C", 0.3333, 0.5, 0.2363], ["C", 0.5, 0.8333, 0.2363], ["C", 0.5, 0.3333, 0.2363], ["C", 0.6667, 0.6667, 0.2363], ["C", 0.8333, 0.0, 0.2363], ["C", 0.6667, 0.1667, 0.2363], ["C", 0.8333, 0.5, 0.2363], ["C", 0.0, 0.8333, 0.2363], ["C", 0.0, 0.3333, 0.2363], ["H", 0.1667, 0.6667, 0.2599], ["H", 0.3333, 0.0, 0.2599], ["H", 0.1667, 0.1667, 0.2599], ["H", 0.3333, 0.5, 0.2599], ["H", 0.5, 0.8333, 0.2599], ["H", 0.5, 0.3333, 0.2599], ["H", 0.6667, 0.6667, 0.2599], ["H", 0.8333, 0.0, 0.2599], ["H", 0.6667, 0.1667, 0.2599], ["H", 0.8333, 0.5, 0.2599], ["H", 0.0, 0.8333, 0.2599], ["H", 0.0, 0.3333, 0.2599], ["N", 0.3402, 0.3333, 0.8713], ["Ga", 0.8273, 0.8405, 0.6675], ["N", 0.6564, 0.2575, 0.7899], ["O", 0.5621, 0.6569, 0.8605], ["N", 0.2773, 0.7399, 0.7537], ["N", 0.3333, 0.1546, 0.9607], ["O", 0.1872, 0.7323, 0.9092], ["Ga", 0.3216, 0.707, 0.8879], ["Ga", 0.0201, 0.6274, 0.9366], ["O", 0.0421, 0.2426, 0.9045], ["Ga", 0.3479, 0.1723, 0.7189], ["O", 0.4907, 0.4987, 0.9641], ["Ga", 0.0912, 0.8158, 0.8902], ["O", 0.5725, 0.9337, 0.7031], ["Ga", 0.4296, 0.2077, 0.8786], ["O", 0.9264, 0.5186, 0.7483], ["Ga", 0.9036, 0.27, 0.928], ["O", 0.6999, 0.9641, 0.8608], ["Ga", 0.6748, 0.3433, 0.8282], ["Ga", 0.1266, 0.164, 0.6652], ["Ga", 0.5785, 0.0405, 0.8797], ["O", 0.0988, 0.7645, 0.8505], ["Ga", 0.2545, 0.5196, 0.8208], ["Ga", 0.2021, 0.3901, 0.8846], ["N", 0.6612, 0.8451, 0.6466], ["Ga", 0.4471, 0.1422, 0.7803], ["Ga", 0.2066, 0.6658, 0.6699], ["O", 0.5922, 0.2993, 0.7354], ["O", 0.3169, 0.1993, 0.7937], ["O", 0.5712, 0.1866, 0.8533], ["O", 0.5159, 0.8463, 0.9074], ["O", 0.6575, 0.3117, 0.9621], ["Ga", 0.0108, 0.2448, 0.7305], ["Ga", 0.6696, 0.0265, 0.6644], ["O", 0.0609, 0.1156, 0.7486], ["O", 0.8395, 0.9126, 0.9074], ["Ga", 0.7244, 0.9726, 0.7287], ["O", 0.4027, 0.8749, 0.8622], ["Ga", 0.9363, 0.6044, 0.7097], ["O", 0.1486, 0.8228, 0.9628], ["O", 0.2943, 0.1349, 0.6412], ["O", 0.8266, 0.6826, 0.6424], ["O", 0.3305, 0.5406, 0.9097], ["O", 0.8566, 0.1285, 0.8055], ["O", 0.5042, 0.0121, 0.6421], ["O", 0.6277, 0.6564, 0.9135], ["O", 0.3422, 0.9503, 0.8009], ["O", 0.9962, 0.9815, 0.9629], ["Ga", 0.2202, 0.2745, 0.7705], ["Ga", 0.4975, 0.1605, 0.9448], ["Ga", 0.0452, 0.5659, 0.8441], ["O", 0.2882, 0.8476, 0.6895], ["Ga", 0.5176, 0.8423, 0.9479], ["O", 0.3386, 0.5918, 0.6902], ["Ga", 0.335, 0.4994, 0.9489], ["O", 0.5079, 0.5142, 0.6422], ["Ga", 0.3314, 0.0, 0.6621], ["O", 0.0519, 0.2669, 0.6904], ["O", 0.7641, 0.2125, 0.6861], ["O", 0.8417, 0.1666, 0.6402], ["O", 0.0534, 0.5416, 0.6941], ["O", 0.7788, 0.8093, 0.8129], ["O", 0.1835, 0.8269, 0.6411], ["O", 0.938, 0.449, 0.9122], ["O", 0.6438, 0.6538, 0.6893], ["Ga", 0.6595, 0.8139, 0.888], ["O", 0.8433, 0.1713, 0.9621], ["O", 0.7254, 0.5934, 0.7614], ["Ga", 0.3181, 0.4931, 0.7243], ["O", 0.3542, 0.677, 0.9642], ["O", 0.197, 0.3315, 0.8108], ["O", 0.1678, 0.3178, 0.6405], ["O", 0.607, 0.3907, 0.8913], ["Ga", 0.8415, 0.004, 0.8329], ["O", 0.7543, 0.4785, 0.6935], ["Ga", 0.5208, 0.505, 0.8872], ["O", 0.5032, 0.9944, 0.9639], ["Ga", 0.7283, 0.4178, 0.7615], ["O", 0.1128, 0.5631, 0.8046], ["N", 0.1573, 0.4102, 0.7508], ["O", 0.0347, 0.8473, 0.7653], ["Ga", 0.95, 0.3358, 0.6681], ["N", 0.3531, 0.0332, 0.7447], ["O", 0.941, 0.7769, 0.7033], ["Ga", 0.1642, 0.9991, 0.9472], ["O", 0.0169, 0.4894, 0.6409], ["O", 0.8318, 0.6597, 0.9644], ["O", 0.7859, 0.8474, 0.746], ["O", 0.4855, 0.6405, 0.7434], ["O", 0.8204, 0.1638, 0.7428], ["O", 0.0233, 0.0762, 0.8512], ["Ga", 0.0087, 0.0609, 0.8927], ["O", 0.85, 0.4414, 0.8506], ["Ga", 0.4476, 0.75, 0.7713], ["Ga", 0.8513, 0.782, 0.778], ["Ga", 0.2382, 0.2101, 0.8348], ["O", 0.1359, 0.9967, 0.9058], ["O", 0.441, 0.6439, 0.8049], ["O", 0.0153, 0.5059, 0.9648], ["Ga", 0.772, 0.3749, 0.8898], ["O", 0.2804, 0.0744, 0.852], ["O", 0.9897, 0.9948, 0.6429], ["O", 0.1692, 0.0743, 0.6964], ["Ga", 0.6579, 0.6591, 0.7301], ["O", 0.1715, 0.3487, 0.9635], ["O", 0.6195, 0.4761, 0.8195], ["Ga", 0.6748, 0.5177, 0.661], ["O", 0.859, 0.9763, 0.6978], ["N", 0.1999, 0.5399, 0.86], ["O", 0.3384, 0.6749, 0.6404], ["Ga", 0.8016, 0.756, 0.9346], ["O", 0.7403, 0.1905, 0.9009], ["O", 0.4544, 0.0922, 0.9064], ["O", 0.5922, 0.9405, 0.7643], ["O", 0.6698, 0.8302, 0.9635], ["O", 0.3467, 0.3342, 0.7337], ["O", 0.662, 0.3557, 0.6419], ["Ga", 0.2169, 0.8728, 0.7685], ["Ga", 0.4938, 0.6669, 0.6641], ["Ga", 0.7287, 0.1273, 0.7805], ["O", 0.4551, 0.1599, 0.6876], ["Ga", 0.0034, 0.9549, 0.7227], ["O", 0.9276, 0.7033, 0.9122], ["Ga", 0.6031, 0.6353, 0.8224], ["Ga", 0.646, 0.2767, 0.6984], ["Ga", 0.2899, 0.918, 0.8392], ["Ga", 0.1083, 0.5505, 0.7622], ["Ga", 0.3982, 0.9003, 0.7232]]}, "definitions": "The barrier for holes is the channel's valence edge less the insulator's, and that for electrons is the insulator's conduction edge less the channel's. By our own rule, the glass's valence edge passes over one filled level for every 20 anions, which in oxides usually puts it 0.2 to 0.7 eV under the highest, and with nitrogen can put it further. Its conduction edge passes over up to as many empty levels that are spread over fewer than ten atoms.", "run_times": ["r²SCAN and HSE06 on the channel's crystal (8 atoms): 8 s on 16 vCPUs (Intel Xeon).", "melt, quench and vibrations of the glass with PET-MAD, 6 runs (124 atoms): 2,705 to 3,780 s each on 4 vCPUs (AMD EPYC).", "r²SCAN relaxation of the glass in the DFT code, 6 runs (124 atoms): 162 to 2,187 s each on 16 vCPUs (AMD EPYC, Intel Xeon).", "levels of the glass in the DFT code, once with HSE06 and twice with dielectric-dependent PBE0, 6 runs (124 atoms): 413 to 1,172 s each on 16 vCPUs (AMD EPYC, Intel Xeon).", "melt and quench of the insulator on the channel with PET-MAD, 10 runs (296 atoms): 1,343 to 1,649 s each on 16 vCPUs (AMD EPYC).", "r²SCAN relaxation of the stack in the DFT code, 10 runs (392 atoms): 170 to 544 s each on 16 vCPUs (Intel Xeon)."]}